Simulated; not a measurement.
{"formula": "NaPaAs2", "space_group": "R-3m", "property": "relaxed structure and formation energy", "method": {"name": "r²SCAN+rVV10", "program": "dft", "known_error": "On compounds of Pa to Cm in our tests, with or without rVV10, it missed over 50 measured formation enthalpies by 0.07 to 0.08 eV per atom and 147 volumes by 2.2% on average. Its competing phases and elements may have used any of our builds. Put on one zero, their energies agreed within 0.13 meV per atom in nine of ten, but about one magnetic run in fifty ended in another state."}, "notes": ["A learned potential took the relaxation's first steps, and DFT finished it. No distortion of lower symmetry was looked for, except any that an order of spins or orbitals brings, so the crystal may be unstable against one.", "The values with spin–orbit coupling rest on a further run, with no atom moved. All the others leave it out. With Pa to Cm we haven't tested the coupling's effect on the formation energy against measurement, and it can differ much between functionals and between programs.", "The hull is built from a list of measured and predicted phases of these elements, in the same method. Most of those were relaxed by a learned potential and then loosely by DFT, which in a few left the potential's cell as it was.", "In our tests the cohesive energies of Th to Cm missed by up to 1 eV per atom.", "The formation energy is relative to bcc Na, tetragonal Pa and grey As.", "Our list of phases has no other structure of this formula, so none was compared.", "Few compounds of Pa have been made, so a missing competing phase is likelier than usual.", "Protactinium has no stable isotope, so this crystal is radioactive.", "The gap in r²SCAN+rVV10 is typically 20 to 30% too narrow, by our tests."], "values": {"formation_energy_eV_per_atom": -0.946, "energy_above_hull_meV_per_atom": 0, "cohesive_energy_eV_per_atom": 4.48, "band_gap_eV": 1.21, "gap_is_direct": false, "least_direct_gap_eV": 1.29, "density_g_per_cm3": 6.51, "volume_Å3_per_atom": 25.77, "magnetic_order": "none", "formation_energy_with_spin_orbit_eV_per_atom": -0.965, "band_gap_with_spin_orbit_eV": 1.11, "least_direct_gap_with_spin_orbit_eV": 1.18, "dimensions_of_bonding": 3, "is_polar": false, "nearest_neighbours_Å": {"Pa–As": 2.84, "Na–As": 3.08}, "neighbours": {"Na": "6 As at 3.08 Å [NaAs₆ octahedron, angles 86 to 94°]", "Pa": "6 As at 2.84 Å [PaAs₆ octahedron, angles 84 to 96°]", "As": "3 Pa at 2.84 Å and 3 Na at 3.08 Å"}, "lowest_mixture_of_other_formulas": [{"formula": "PaAs2", "space_group": "P4/nmm", "share_of_atoms": 0.375, "formation_energy_eV_per_atom": -1.073, "structure_is_from": "the Materials Project"}, {"formula": "Na3As", "space_group": "P6_3/mmc", "share_of_atoms": 0.333, "formation_energy_eV_per_atom": -0.544, "structure_is_from": "the Materials Project"}, {"formula": "Pa3As4", "space_group": "I-43d", "share_of_atoms": 0.292, "formation_energy_eV_per_atom": -1.184, "structure_is_from": "the Materials Project"}], "energy_above_that_mixture_meV_per_atom": -17}, "structure": {"cell": {"a": 4.218, "c": 20.067}, "sites": [["Na", "3a", 0, 0, 0], ["Pa", "3b", 0, 0, 0.5], ["As", "6c", 0, 0, 0.2391]], "relaxed_in": "r²SCAN+rVV10", "before_relaxation": {"source": "a calculated one from the Alexandria database", "space_group": "R-3m", "cell": {"a": 4.255, "c": 20.325}, "sites": [["Na", "3a", 0, 0, 0], ["Pa", "3b", 0, 0, 0.5], ["As", "6c", 0, 0, 0.2378]]}}, "notes_on_the_results": {"notes": ["Through its 6 As, Na shares edges with 6 Na and 6 Pa, and corners with 6 Pa. Through its 6 As, Pa shares edges with 6 Na and 6 Pa, and corners with 6 Na.", "The relaxed crystal is itself among the listed phases, one from Alexandria.", "No moments survive from a start with parallel spins.", "The band gap is indirect, from a point near k = (0.05, 0.25, 0.63) to a point near k = (0, 0.22, 1.4). At their nearest, the two edges' k-points lie 0.27 Å⁻¹ apart. The least direct gap lies at a point near k = (0.03, 0.27, 0.84). Here k is in the reciprocal axes of the conventional cell."]}, "run_times": {"relaxation_and_ground_state": ["The learned potential PET-MAD, first guess at the structure, which DFT may not use (4 atoms): 9 s on 4 vCPUs (Intel Xeon).", "r²SCAN+rVV10 single point, 3 runs (4 atoms): from 4 s (64 k-points) to 5 s (392 k-points) on 4 vCPUs (AMD EPYC), summing to 14 s.", "r²SCAN+rVV10 relaxation (4 atoms, 108 k-points, 6 steps): 8 s on 4 vCPUs (AMD EPYC).", "r²SCAN+rVV10 single point with band energies, 3 runs (4 atoms, 108 k-points): from 5 s (bands at 55 k-points) to 8 s (bands at 70 k-points) on 4 vCPUs (AMD EPYC), summing to 19 s.", "r²SCAN+rVV10+SOC single point with band energies (4 atoms, 64 k-points, bands at 12 k-points): 5 s on 4 vCPUs (AMD EPYC).", "Together these used 3.7 vCPU-minutes."]}}